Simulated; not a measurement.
{"formula": "Ce2NpZrN6", "space_group": "P2_1/c", "property": "electric field gradients and quadrupole couplings", "method": {"name": "r²SCAN", "program": "dft", "known_error": "In our tests on 74 crystals, none a known magnet or with a U, 83 quadrupole couplings lay typically 10% from the measured ones, but small ones can be far off, and in four salts with nearly degenerate d orbitals Fe's Mössbauer splittings were mostly 1.6 to 3 times too large."}, "notes": ["The gradients are for atoms at rest. Vzz is the tensor's principal value of largest size. A coupling is the size of eQVzz/h, for the isotope's tabulated quadrupole moment Q (Stone, IAEA, INDC(NDS)-0833, 2021). A site's number counts its element's sites in the structure's order.", "Spin–orbit coupling is left out, which can move the gradients at and beside Ce and Np. In our tests it moved some heavy elements' by next to nothing, and Bi's in Bi₂Se₃ by over half.", "The gradients are those of the magnetic state, whose order, uneven filling of the orbitals or slight distortion can give a site a gradient or an asymmetry that the structure's symmetry forbids. Where it makes a site's atoms differ, the largest is given. An NQR line leaves out the hyperfine field of that order, which would split it.", "The remaining notes are on the crystal's structure and ground state.", "A partly filled 5f shell has several states in r²SCAN, and a calculation can end in one that is up to 0.1 eV per atom above the lowest, with another gap and another ranking of the magnetic orders.", "The ground state's moments on neptunium are the spins alone, without the orbital moments that spin–orbit coupling brings. The real moments on neptunium, and their order, may be quite different, or they may vanish.", "r²SCAN puts the filled 5f levels of neptunium too high and the empty ones too low, so the real gap may be much wider than r²SCAN's.", "With spin–orbit coupling a gap in r²SCAN is usually too narrow, so it needn't be nearer the real one than the gap without.", "r²SCAN can choose the wrong magnetic order, or give one to a crystal that really has none."], "caution": "Some of these results are doubtful; see the notes after them.", "structure": {"cell": {"a": 5.726, "b": 5.841, "c": 10.053, "beta": 124.45}, "sites": [["Ce", "4e", 0.2383, 0.0442, 0.7473], ["Np", "2a", 0, 0, 0], ["Zr", "2d", 0.5, 0, 0.5], ["N", "4e", 0.1274, 0.1978, 0.4345], ["N", "4e", 0.2342, 0.6881, 0.4376], ["N", "4e", 0.3732, 0.0462, 0.2493]], "relaxed_in": "r²SCAN", "starting_structure": "a calculated one from the Alexandria database"}, "values": {"sites": {"Ce": {"Vzz_1e21_V_per_m2": null}, "Np": {"Vzz_1e21_V_per_m2": null}, "Zr": {"Vzz_1e21_V_per_m2": 4.84, "asymmetry": 0.88, "isotope": "91Zr", "quadrupole_coupling_size_MHz": 20.6, "highest_NQR_line_MHz": 5.55}, "N1": {"Vzz_1e21_V_per_m2": 1.94, "asymmetry": 0.53, "Vzz_axis": "at 85° to its shortest bond (to Np)", "isotope": "14N", "quadrupole_coupling_size_MHz": 0.959, "highest_NQR_line_MHz": 0.847}, "N2": {"Vzz_1e21_V_per_m2": 1.69, "asymmetry": 0.33, "Vzz_axis": "at 88° to its shortest bond (to Np)", "isotope": "14N", "quadrupole_coupling_size_MHz": 0.835, "highest_NQR_line_MHz": 0.695}, "N3": {"Vzz_1e21_V_per_m2": 1.12, "asymmetry": 0.46, "Vzz_axis": "at 79° to its shortest bond (to Np)", "isotope": "14N", "quadrupole_coupling_size_MHz": 0.552, "highest_NQR_line_MHz": 0.478}}}, "ground_state": {"method": "r²SCAN", "program": "dft", "energy_above_hull_meV_per_atom": 27, "magnetic_order": "antiferromagnetic"}, "notes_on_the_results": {"notes": ["In 10²¹ V/m², Vzz comes out as −16.4 (asymmetry 0.37) at Ce and +19.3 (asymmetry 0.11) at Np. That isn't given as a value, since the f shell may be partly filled, and this calculation can't be relied on for which of its orbitals are filled.", "By Löwdin's projections, N1's p orbital along the axis of Vzz holds 1.32 electrons, and the two across it 1.34 each on average; N2's p orbital along the axis of Vzz holds 1.32 electrons, and the two across it 1.33 each on average; N3's p orbital along the axis of Vzz holds 1.33 electrons, and the two across it 1.34 each on average. These counts move charge from anions to cations, so they compare only between sites with like neighbours, and to about 0.03 electron. In our tests an imbalance of under 0.2 electron followed the gradient poorly.", "Where the asymmetry is near 1, Vzz's sign and axis say little.", "The remaining notes are on the crystal's structure and ground state.", "The ground state's band edges weren't searched for again with spin–orbit coupling, so its gap with that may be too wide."]}, "run_times": {"this_property": ["r²SCAN single point with electric field gradients (40 atoms, 80 k-points, spin-polarised): 3.4 min on 16 vCPUs (Intel Xeon).", "r²SCAN single point (40 atoms, 80 k-points, spin-polarised): 4.3 min on 16 vCPUs (Intel Xeon).", "Together these used 2.0 vCPU-hours."]}}